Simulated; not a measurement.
{"formula": "Co2F5", "space_group": "P-1", "property": "refractive index and optical absorption", "method": {"name": "r²SCAN+U by independent particles, moved to HSE06's gap, without excitons, local fields, phonons or spin–orbit coupling", "program": "dft", "known_error": "We have no test on magnets, and in our tests on 54 other crystals with direct gaps over 1.2 eV, it missed the refractive index measured below the gap by 3% on average."}, "notes": ["In a magnet one shift for all transitions is crude, and those within an ion's own shell, which colour many such crystals, are missing.", "The onsets share the error of HSE06's gap. In our tests on 44 magnetic insulators of 3d metals, HSE06 missed the measured gap, mostly an edge of absorption, by 0.7 eV on average, and was usually too wide.", "Coordinates of k are in the reciprocal axes of the conventional cell.", "The remaining notes are on the crystal's structure and ground state.", "In our tests on five chlorides and bromides, the gap in r²SCAN with a U was up to 1.5 eV too narrow. We have tested no fluoride, whose gap may be several eV too narrow.", "r²SCAN+U can choose the wrong magnetic order, or give one to a crystal that really has none.", "With a U, an order of the d orbitals can distort a crystal far more than it really does."], "values": {"refractive_index_at_long_wavelengths": 1.71, "electronic_permittivity": 2.92, "refractive_index_at_589_nm": 1.79, "refractive_index_at_589_nm_by_polarisation": {"at 38° from c": 1.71, "at 20° from a": 1.8, "at 18° from b": 1.84}, "birefringence_at_long_wavelengths": 0.096, "birefringence_at_589_nm": 0.124, "abbe_number": null, "onset_of_direct_absorption_at_1_per_μm_eV": 3.01, "onset_above_band_gap_eV": 1.11, "onset_of_direct_absorption_at_10_per_μm_eV": 3.26, "direct_absorption_at_589_nm_per_μm": 0, "efficiency_of_an_ideal_solar_cell_0.5_μm_thick_by_direct_absorption_percent": 2.5}, "structure": {"cell": {"a": 4.774, "b": 5.493, "c": 6.722, "alpha": 102.73, "beta": 109.42, "gamma": 90.4}, "sites": [["Co", "2i", 0.1004, 0.2168, 0.2172], ["Co", "2i", 0.3912, 0.2882, 0.7823], ["F", "2i", 0.0186, 0.4656, 0.7177], ["F", "2i", 0.1618, 0.9583, 0.7073], ["F", "2i", 0.2183, 0.8801, 0.0916], ["F", "2i", 0.3652, 0.3654, 0.0954], ["F", "2i", 0.4027, 0.2457, 0.4873]], "relaxed_in": "r²SCAN+U (U = 2.3 eV on Co)", "starting_structure": "a calculated one from the Alexandria database"}, "ground_state": {"method": "r²SCAN+U", "program": "dft", "energy_above_hull_meV_per_atom": 28, "magnetic_order": "ferrimagnetic"}, "notes_on_the_results": {"notes": ["Every transition is moved up by 1.32 eV, which makes the least direct gap 3.01 eV, as in HSE06. The band gap in HSE06 is 1.89 eV, and without a phonon or the flip of a spin nothing is absorbed between the two.", "The transition across r²SCAN+U's least direct gap, at a point near k = (−0.43, 0.11, 0.59), is weak: its Kane energy 2|p|²/m is 0.02 eV, as a mean over polarisations. No transition at that point up to 3.0 eV higher has a mean Kane energy of 1 eV.", "The polarisations' onsets lie close together: their spread, from where one reaches 1 per μm to where all do, is 0.03 eV.", "Up to 10 eV, the mean ε₂, smoothed by 0.1 eV, has peaks of 1.7 at 3.4 eV, 1.9 at 4.3 eV, 1.9 at 5.1 eV and 1.4 at 8.5 eV.", "The mean index rises by 0.0841 from 656 to 486 nm, for an Abbe number of 9.4, which doesn't count, since with the flip of a spin the crystal could absorb some of that light across its band gap.", "Sunlight (AM1.5G) offers 17.1 mA/cm² above the band gap of 1.89 eV, of which a film 500 nm thick on a mirror, with no reflection at its front, absorbs 1.8 by direct transitions. With only the radiative loss of a perfect absorber with that gap, a film's efficiency would be 2.5%.", "The remaining notes are on the crystal's structure and ground state.", "The crystal's relaxation began in space group C2/c with 14 atoms in the primitive cell, and didn't keep that symmetry."]}, "run_times": {"this_property": ["HSE06 single point with band energies (14 atoms, 48 k-points, bands at 8 k-points, spin-polarised): 49 s on 16 vCPUs (AMD EPYC).", "r²SCAN+U single point with independent-particle optics (14 atoms, 288 k-points, 128 bands, k·p interpolation between the k-points, spin-polarised): 1.8 min on 16 vCPUs (AMD EPYC).", "r²SCAN+U single point with independent-particle optics (14 atoms, 288 k-points, 1 k-point for the optics, 40 empty bands, spin-polarised): 94 s on 16 vCPUs (AMD EPYC).", "Together these used 66 vCPU-minutes."]}}